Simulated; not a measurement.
{"formula": "Sr2Zn7Si", "space_group": "P-4m2", "property": "plasma frequency and Fermi velocity", "method": {"name": "r²SCAN", "program": "The DFT code and BoltzTraP2 26.3.1", "known_error": "In our tests on 28 metals, its plasma frequencies missed the measured ones by 13% in the median and were mostly too high, most of all in the magnets Fe and FeSn, at 1.7 and 2.6 times the measured."}, "notes": ["BoltzTraP2 interpolated the bands from 693 irreducible k-points. The sums over the Fermi surface are at 300 K, without spin–orbit coupling. The plasma frequency is Drude's, unscreened. All electrons are taken to have one mean free path λ, which isn't calculated. Correlations that make electrons heavier are left out."], "structure": {"cell": {"a": 4.267, "c": 10.801}, "sites": [["Sr", "2g", 0, 0.5, 0.252], ["Zn", "1a", 0, 0, 0], ["Zn", "1b", 0.5, 0.5, 0], ["Zn", "1c", 0.5, 0.5, 0.5], ["Zn", "2g", 0, 0.5, 0.6298], ["Zn", "2g", 0, 0.5, 0.869], ["Si", "1d", 0, 0, 0.5]], "relaxed_in": "r²SCAN", "starting_structure": "a calculated one from the Alexandria database"}, "values": {"plasma_frequency_eV": 5.37, "rms_fermi_velocity_1e5_m_per_s": 7.12, "resistivity_times_mean_free_path_1e-16_ohm_m2": 12.7, "lowest_plasma_frequency_eV": 3.82, "highest_plasma_frequency_eV": 6.0, "resistivity_times_mean_free_path_along_best_axis_1e-16_ohm_m2": 10.2, "resistivity_times_mean_free_path_along_worst_axis_1e-16_ohm_m2": 25.3}, "ground_state": {"method": "r²SCAN", "program": "dft", "energy_above_hull_meV_per_atom": 83, "magnetic_order": "none"}, "notes_on_the_results": {"notes": ["The plasma frequency is 6.00 eV in the ab plane and 3.82 along c, with a root mean square of 5.37. On their own k-mesh, these sums have 0.43 states per eV and atom at the Fermi level.", "The resistivity times λ is 10.2 × 10⁻¹⁶ Ω m² in the ab plane and 25.3 along c, with a harmonic mean of 12.7."]}, "run_times": {"this_property": ["r²SCAN single point with band energies (10 atoms, 256 k-points, bands at 50 k-points): 40 s on 4 vCPUs (Intel Xeon).", "r²SCAN single point with band energies, 6 runs (10 atoms, 256 k-points): from 11 s (bands at 112 k-points) to 29 s (bands at 320 k-points) on 16 vCPUs (AMD EPYC), summing to 2.1 min.", "BoltzTraP2, band interpolation and Boltzmann transport, 4 runs (10 atoms, 6 bands): from 7 s (50 irreducible k-points) to 11 s (693 irreducible k-points) on 4 vCPUs (AMD EPYC), summing to 33 s.", "Together these used 39 vCPU-minutes."]}}